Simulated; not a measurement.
{"formula": "YPtP", "space_group": "P6_3/mmc", "property": "plasma frequency and Fermi velocity", "method": {"name": "r²SCAN", "program": "The DFT code and BoltzTraP2 26.3.1", "known_error": "In our tests on 28 metals, its plasma frequencies missed the measured ones by 13% in the median and were mostly too high, most of all in the magnets Fe and FeSn, at 1.7 and 2.6 times the measured."}, "notes": ["BoltzTraP2 interpolated the bands from 2208 irreducible k-points. The sums over the Fermi surface are at 300 K, without spin–orbit coupling. The plasma frequency is Drude's, unscreened. All electrons are taken to have one mean free path λ, which isn't calculated. Correlations that make electrons heavier are left out."], "structure": {"cell": {"a": 4.098, "c": 7.847}, "sites": [["Y", "2a", 0, 0, 0], ["Pt", "2c", "1/3", "2/3", 0.25], ["P", "2d", "1/3", "2/3", 0.75]], "relaxed_in": "r²SCAN", "starting_structure": "a calculated one from the Alexandria database"}, "values": {"plasma_frequency_eV": 3.93, "rms_fermi_velocity_1e5_m_per_s": 5.19, "resistivity_times_mean_free_path_1e-16_ohm_m2": 18.3, "lowest_plasma_frequency_eV": 3.03, "highest_plasma_frequency_eV": 4.31, "resistivity_times_mean_free_path_along_best_axis_1e-16_ohm_m2": 16.4, "resistivity_times_mean_free_path_along_worst_axis_1e-16_ohm_m2": 24.0}, "ground_state": {"method": "r²SCAN", "program": "dft", "energy_above_hull_meV_per_atom": 9, "magnetic_order": "none"}, "notes_on_the_results": {"notes": ["The plasma frequency is 4.31 eV in the ab plane and 3.03 along c, with a root mean square of 3.93. On their own k-mesh, these sums have 0.42 states per eV and atom at the Fermi level.", "The resistivity times λ is 16.4 × 10⁻¹⁶ Ω m² in the ab plane and 24.0 along c, with a harmonic mean of 18.3.", "The remaining notes are on the crystal's structure and ground state.", "The crystal lies 9 meV per atom above another structure of this formula, one from the Materials Project in space group P-6m2."]}, "run_times": {"this_property": ["r²SCAN single point with band energies, 2 runs (6 atoms, 500 k-points): 8 s (bands at 64 k-points) and 10 s (bands at 150 k-points) on 4 vCPUs (AMD EPYC).", "r²SCAN single point with band energies, 8 runs (6 atoms, 500 k-points): from 6 s (bands at 320 k-points) to 12 s (bands at 918 k-points) on 16 vCPUs (AMD EPYC), summing to 65 s.", "BoltzTraP2, band interpolation and Boltzmann transport, 5 runs (6 atoms, 6 bands): from 5 s (150 irreducible k-points) to 49 s (2,208 irreducible k-points) on 4 vCPUs (AMD EPYC), summing to 81 s.", "Together these used 24 vCPU-minutes."]}}